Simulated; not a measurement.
{"formula": "CsBaSb", "space_group": "P6_3/mmc", "property": "Mössbauer parameters", "of": {"nucleus": "121Sb"}, "method": {"name": "r²SCAN+rVV10", "program": "dft", "known_error": "In our tests its isomer shifts missed 16 measured ones by 0.5 mm/s on average, and its quadrupole couplings missed 83 measured ones of various elements, three of them Sb's, by 10% in the median."}, "notes": ["The parameters are for atoms at rest. Velocities are for the γ ray of 37.13 keV. The coupling is eQVzz, for the ground level's tabulated quadrupole moment Q of −543 mb (Stone, IAEA, INDC(NDS)-0833, 2021).", "The isomer shift is against InSb, from the density at the nucleus by a straight line that is fitted to the measured shifts of 16 sites. In our tests that line put InSb itself at +0.47 mm/s, and not at zero. How well it ranks similar crystals hasn't been tested.", "Spin–orbit coupling is left out, which can move the gradients at and beside Sb. In our tests it moved some heavy elements' by next to nothing, and Bi's in Bi₂Se₃ by over half.", "The remaining notes are on the crystal's structure and ground state.", "Without spin–orbit coupling, a narrow gap in r²SCAN+rVV10 of a compound of Sb, Te, Hg or Tl can be too wide as well as too narrow."], "structure": {"cell": {"a": 6.172, "c": 7.514}, "sites": [["Cs", "2a", 0, 0, 0], ["Ba", "2c", "1/3", "2/3", 0.25], ["Sb", "2d", "1/3", "2/3", 0.75]], "relaxed_in": "r²SCAN+rVV10", "starting_structure": "a calculated one from the Alexandria database"}, "values": {"sites": {"Sb": {"isomer_shift_mm_per_s": 1.22, "quadrupole_coupling_mm_per_s": -0.52, "Vzz_1e21_V_per_m2": 1.18, "asymmetry": 0, "Vzz_axis": "along c (towards a neighbouring Ba)"}}}, "ground_state": {"method": "r²SCAN+rVV10", "program": "dft", "energy_above_hull_meV_per_atom": 0, "magnetic_order": "none"}, "notes_on_the_results": {"notes": ["By Löwdin's projections, Sb's valence shell holds 1.54 s and 3.93 p electrons, of which the p orbital along the axis of Vzz holds 1.33 electrons, and the two across it 1.30 each on average. These counts move charge from anions to cations, so they compare only between sites with like neighbours, and to about 0.03 electron. In our tests an imbalance of under 0.2 electron followed the gradient poorly. In a few test crystals an s electron was worth about −19 mm/s of shift, and a p electron +1."]}, "run_times": {"this_property": ["r²SCAN+rVV10 single point with electric field gradients (6 atoms, 180 k-points): 8 s on 4 vCPUs (Intel Xeon).", "r²SCAN+rVV10 single point (6 atoms, 180 k-points): 10 s on 4 vCPUs (Intel Xeon).", "Together these used 72 vCPU-seconds."]}}